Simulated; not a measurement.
{"formula": "ZnTe", "space_group": "F-43m", "property": "a dopant's or impurity's charge states, levels and formation energy", "of": {"defect": "O on Te's site"}, "series": ["Guests on Te's site in ZnTe (F-43m)", "O on Te's site in different crystals"], "results": {"r²SCAN+rVV10": {"method": {"name": "r²SCAN+rVV10 supercell at one k-point, searched from several starting structures in PBEsol, corrected for its size, and set against HSE06's band edges, with the energies of the states that are stable or nearly so from a larger supercell of 128 atoms", "program": "VASP 6.6.1 for the supercells and the alignment of the band edges, and our DFT code for the host's permittivities, gap in HSE06 and competing phases, with our own scripts for the search, the relaxations and the size correction", "known_error": "As it's run here, against 16 measured levels of s and p elements on a site (12 in Si or Ge), this method was 0.09 eV off on average, or 7% of the gap (34% at worst), where guessing mid-gap is 31% off. That passed our mark. It gave no value for 2 more. The tests of the method as it's run here weren't blind: the calculation, and our rules for which values count, were refined after results on those cases had been seen, though nothing was fitted to them. Formation energies were checked only for 8 interstitial 3d metals in Si, and were 0.43 eV (16%) from measured ones on average, and mostly too low.", "formation_energies": "They are VASP's, all raised by 0.09 eV, which is our DFT code's difference from it on single points at a charge of 0, each with its own elements. That is because VASP's PAW files here are lighter."}, "values": {"host_band_gap_in_HSE06_eV": 2.32, "stable_charges": [0, -1, -2], "transition_levels": [{"charges": "0/-1", "above_valence_band_eV": 1.73, "below_conduction_band_eV": 0.59}, {"charges": "-1/-2", "above_valence_band_eV": 1.81, "below_conduction_band_eV": 0.52}], "formation_energy_with_fermi_level_at_valence_band_top_eV": {"0": 1.84, "-1": 3.57, "-2": 5.38, "-3": 8.22, "-4": 10.89}, "formation_energy_with_fermi_level_in_mid_gap_eV": 1.84, "growth_for_these_energies": {"favours_the_defect": "most", "chemical_potentials_from_elements_at_0_K_eV": {"O": -2.27, "Te": 0.0}, "in_equilibrium_with": ["solid ZnO from the Materials Project"]}, "unpaired_electrons": {"0": 0, "-1": 1, "-2": 0}, "capture_of_a_carrier": {"charge_before": -1, "captures": "hole", "zero_phonon_line_eV": 1.73, "relaxation_energy_eV": 0.23, "mean_phonon_energy_meV": null, "huang_rhys_factor": null, "classical_barrier_to_nonradiative_capture_eV": null, "emission_peak_if_radiative_eV": 1.51, "emission_width_at_300_K_eV": null}}, "bader_charges": {"method": "Bader's partition of r²SCAN+rVV10's density in our DFT code, on VASP's structures and spins, in units of e. They are usually much smaller than formal charges.", "by_the_cell's_charge": {"0": {"guest": -1.25, "atom_that_it_replaces": -0.6, "nearest_neighbours": [{"element": "Zn", "count": 3, "mean_charge": 0.86, "in_the_perfect_crystal": 0.6}]}, "−1": {"guest": -1.27, "atom_that_it_replaces": -0.6, "nearest_neighbours": [{"element": "Zn", "count": 4, "mean_charge": 0.75, "in_the_perfect_crystal": 0.6}]}, "−2": {"guest": -1.27, "atom_that_it_replaces": -0.6, "nearest_neighbours": [{"element": "Zn", "count": 3, "mean_charge": 0.71, "in_the_perfect_crystal": 0.6}]}}}, "second_code": {"method": "Our DFT code repeated the stable states in r²SCAN+rVV10 as single points on VASP's structures and spins, with its own PAW files and its own energies of the elements. It then searched each for a lower electronic state, with the spin free and the atoms held. The structures, the band edges, any change in a larger supercell and any hydrogen-like estimate are taken from the first calculation, so those aren't checked.", "levels_above_valence_band": {"(0/−1)": {"VASP_eV": 1.73, "dft_eV": 1.75, "difference_as_percent_of_the_gap": 0.9}, "(−1/−2)": {"VASP_eV": 1.81, "dft_eV": 1.77, "difference_as_percent_of_the_gap": -1.3}}, "formation_energy_from_the_elements_in_mid_gap": {"VASP_eV": -0.53, "dft_eV": -0.43, "difference_as_percent": 17.3}, "search_by_charge": {"0": "It found no state more than 0.05 eV lower.", "−1": "It found no state more than 0.05 eV lower.", "−2": "It found no state more than 0.05 eV lower."}}, "g0w0": {"method": "Our DFT code ran G₀W₀ from r²SCAN, without spin–orbit coupling, on the host's own cell, with a k-mesh of 4×4×4, and on the defect's closed shells, with the supercell's 54 sites and one k-point. A closed shell's quasiparticle gives the level with the atoms held, and our own code corrects that for the cell's size, taking its charge as a point. VASP's energy of the relaxation that follows is added where an electron leaves, and subtracted where one arrives. A level that takes several electrons at once is the mean of its steps. These levels weren't converged in the cell's size or checked against measurements, and a d or f level can depend strongly on the functional from which G₀W₀ starts.", "host's_gap_eV": 2.53, "levels": {"(0/−1)": {"r²SCAN+rVV10's_level_as_percent_of_HSE06's_gap": 75, "G₀W₀'s_level_above_its_valence_band_eV": 2.08, "as_percent_of_its_gap": 82, "steps": [{"from_charge": 0, "to_charge": -1, "G₀W₀'s_level_with_the_atoms_held_eV": 2.76, "r²SCAN+rVV10's_relaxation_energy_eV": 0.67, "change_in_a_larger_supercell_eV": -0.01}]}, "(−1/−2)": {"r²SCAN+rVV10's_level_as_percent_of_HSE06's_gap": 78, "G₀W₀'s_level_above_its_valence_band_eV": 1.99, "as_percent_of_its_gap": 78, "steps": [{"from_charge": -2, "to_charge": -1, "G₀W₀'s_level_with_the_atoms_held_eV": 1.16, "r²SCAN+rVV10's_relaxation_energy_eV": 0.74, "change_in_a_larger_supercell_eV": 0.09}]}}}}, "HSE06": {"method": {"name": "HSE06 supercell at one k-point, with the atoms relaxed from where r²SCAN+rVV10 left them after a search in PBEsol, and corrected for its size, with r²SCAN+rVV10's changes of energy in a larger supercell of 128 atoms", "program": "Our DFT code, after the semilocal runs in VASP 6.6.1, with our own scripts for the search, the relaxations and the size correction", "known_error": "As it's run here, against 18 measured levels of s and p elements on a site (13 in Si or Ge), this method was 0.08 eV off on average, or 9% of the gap (36% at worst), and mostly too high, where guessing mid-gap is 32% off. That passed our mark. The tests of the method as it's run here weren't blind: the calculation, and our rules for which values count, were refined after results on those cases had been seen, though nothing was fitted to them."}, "values": {"host_band_gap_eV": 2.32, "stable_charges": [0, -2], "further_charges_may_be_stable": true, "transition_levels": [{"charges": "0/-2", "above_valence_band_eV": 1.91, "below_conduction_band_eV": 0.42}]}}, "DD-RSH-CAM": {"method": {"name": "DD-RSH-CAM supercell at one k-point, with the atoms relaxed from where r²SCAN+rVV10 left them after a search in PBEsol, and corrected for its size, with r²SCAN+rVV10's changes of energy in a larger supercell of 128 atoms", "program": "Our DFT code, after the semilocal runs in VASP 6.6.1, with our own scripts for the search, the relaxations and the size correction", "known_error": "As it's run here, against 16 measured levels of s and p elements on a site (13 in Si or Ge), this method was 0.10 eV off on average, or 10% of the gap (42% at worst), and mostly too high, where guessing mid-gap is 31% off. That passed our mark. It gave no value for 2 more. The tests of the method as it's run here weren't blind: the calculation, and our rules for which values count, were refined after results on those cases had been seen, though nothing was fitted to them."}, "values": {"host_band_gap_eV": 2.81, "stable_charges": [0, -1, -2], "transition_levels": [{"charges": "0/-1", "above_valence_band_eV": 1.96, "below_conduction_band_eV": 0.85}, {"charges": "-1/-2", "above_valence_band_eV": 2.36, "below_conduction_band_eV": 0.45}]}}}, "agreement": "The functionals r²SCAN+rVV10, HSE06 and DD-RSH-CAM agree that this defect can turn negative (an acceptor level), but not on its charges: in r²SCAN+rVV10 and DD-RSH-CAM it is stable at a charge of 0, −1 and −2; in HSE06 at 0 and −2. A level counts here however deep it is, and needn't dope the crystal. Further charges may be stable in HSE06. Of the levels that can be compared, (−1/−2) differs most: r²SCAN+rVV10 and DD-RSH-CAM put it 78% and 84% of the way up their gaps, and differ by 6% of the gap. These results aren't independent: the hybrids start from r²SCAN+rVV10's structures and spins, or from each other's, and try no other charge, and r²SCAN+rVV10 takes HSE06's band edges.", "formation_energy_from_the_elements_in_mid_gap": {"about": "The guest comes from its element at 0 K, and any atom that it replaces returns to its own, so no compound limits their chemical potentials. The Fermi level is in the middle of HSE06's gap, and each method has its own lowest charge there. The elements have r²SCAN's structures and magnetic orders in each method, but for weak moments and moves worth under 0.05 eV, and any change that r²SCAN found in a larger supercell is added in each. Unless it's noted otherwise, the r²SCAN and rev-vdW-DF2 values are VASP's, shifted by our DFT code's difference from it on single points in r²SCAN. The HSE06 value comes from the same code and supercells as its levels, with no dispersion forces. The rev-vdW-DF2 value comes from single points in VASP on r²SCAN's structures and spins, at each charge within 0.5 eV of the lowest in r²SCAN. HSE06's and rev-vdW-DF2's formation energies haven't been checked against measurements.", "r²SCAN+rVV10": {"program": "VASP, shifted towards our DFT code", "charge": 0, "energy_eV": -0.43}, "HSE06": {"program": "our DFT code", "charge": 0, "energy_eV": -0.39, "by_charge_with_fermi_level_at_valence_band_top_eV": {"0": -0.39, "−2": 3.42}}, "rev-vdW-DF2": {"program": "VASP, shifted towards our DFT code", "charge": 0, "energy_eV": -0.82}, "agreement": {"on_the_sign": "they agree", "spread_eV": 0.43, "spread_as_percent_of_the_mean_size": 79}}, "explaining_quantities": {"about": "These are for the first supercell, and the charges that came out stable, except those whose energy is only an estimate. Each functional relaxes from the last one's structure, and stops once it's predicted to gain under 8 meV more (16 in r²SCAN, after its first step), so distances may be a few hundredths of an Å off its own minimum, or still the last one's. One k-point can split bonds that should be equal, by as much as 6% for a soft centre in a narrow gap, and so a splitting of that size doesn't show a real distortion. A guest's move off its site may be false too. Orbitals are Kohn–Sham ones at the supercell's one k-point, which misses the band edges, and count from that functional's own valence-band top with no correction for the cell's charge, so they aren't transition levels. The nearest atoms needn't all be bonded.", "host_band_edges_on_r²SCAN+rVV10's_structure_with_the_mean_potentials_aligned": {"r²SCAN+rVV10": {"valence_band_top_eV": 0.0, "conduction_band_bottom_eV": 1.84}, "HSE06": {"valence_band_top_eV": -0.28, "conduction_band_bottom_eV": 2.05}}, "host_static_permittivity_in_r²SCAN_principal_values": [10.3, 10.3, 10.3], "r²SCAN+rVV10": {"moments_and_shares": "within VASP's atomic spheres", "nearest_atoms_of_the_replaced_atom_Å": {"Zn": [2.63, 2.63, 2.64, 2.64]}, "by_charge": {"0": {"no_atom_moved_in_this_functional": true, "nearest_atoms_Å": {"Zn": [1.96, 1.96, 1.96, 3.74]}, "guest_off_its_site_Å": 0.5, "largest_move_of_a_host_atom_Å": 0.6, "the_cell's_moment_μB": 0, "highest_filled_orbital": {"eV": -0.11, "percent_on_the_guest": 1}, "lowest_empty_orbital": {"eV": 1.9, "percent_on_the_guest": 8}}, "-1": {"no_atom_moved_in_this_functional": true, "nearest_atoms_Å": {"Zn": [2.05, 2.05, 2.07, 2.08]}, "guest_off_its_site_Å": 0.06, "largest_move_of_a_host_atom_Å": 0.6, "the_cell's_moment_μB": 1, "moment_on_the_guest_μB": 0.04, "highest_filled_orbital": {"eV": 1.21, "percent_on_the_guest": 9}, "lowest_empty_orbital": {"eV": 1.43, "percent_on_the_guest": 8}}, "-2": {"no_atom_moved_in_this_functional": true, "nearest_atoms_Å": {"Zn": [1.91, 1.93, 1.93, 3.5]}, "guest_off_its_site_Å": 0.95, "largest_move_of_a_host_atom_Å": 1.83, "the_cell's_moment_μB": 0, "highest_filled_orbital": {"eV": 0.47, "percent_on_the_guest": 13}, "lowest_empty_orbital": {"eV": 2.42, "percent_on_the_guest": 5}}}}, "HSE06": {"moments_and_shares": "Hirshfeld's and Voronoi's, in our DFT code", "nearest_atoms_of_the_replaced_atom_Å": {"Zn": [2.63, 2.63, 2.64, 2.64]}, "by_charge": {"0": {"no_atom_moved_in_this_functional": true, "nearest_atoms_Å": {"Zn": [1.96, 1.96, 1.96, 3.74]}, "guest_off_its_site_Å": 0.5, "largest_move_of_a_host_atom_Å": 0.6, "the_cell's_moment_μB": 0, "highest_filled_orbital": {"eV": -0.14, "percent_on_the_guest": 1}, "lowest_empty_orbital": {"eV": 2.49, "percent_on_the_guest": 9}}, "-2": {"nearest_atoms_Å": {"Zn": [1.91, 1.92, 1.92, 3.5]}, "guest_off_its_site_Å": 0.96, "largest_move_of_a_host_atom_Å": 1.82, "the_cell's_moment_μB": 0, "highest_filled_orbital": {"eV": 0.51, "percent_on_the_guest": 8}, "lowest_empty_orbital": {"eV": 2.97, "percent_on_the_guest": 4}}}}, "DD-RSH-CAM": {"moments_and_shares": "Hirshfeld's and Voronoi's, in our DFT code", "nearest_atoms_of_the_replaced_atom_Å": {"Zn": [2.63, 2.63, 2.64, 2.64]}, "by_charge": {"0": {"nearest_atoms_Å": {"Zn": [1.95, 1.95, 1.95, 3.63]}, "guest_off_its_site_Å": 0.46, "largest_move_of_a_host_atom_Å": 0.58, "the_cell's_moment_μB": 0, "highest_filled_orbital": {"eV": -0.13, "percent_on_the_guest": 0}, "lowest_empty_orbital": {"eV": 2.76, "percent_on_the_guest": 9}}, "-1": {"nearest_atoms_Å": {"Zn": [2.04, 2.04, 2.06, 2.06]}, "guest_off_its_site_Å": 0.06, "largest_move_of_a_host_atom_Å": 0.61, "the_cell's_moment_μB": 1, "moment_on_the_guest_μB": 0.07, "highest_filled_orbital": {"eV": 1.59, "percent_on_the_guest": 10}, "lowest_empty_orbital": {"eV": 2.32, "percent_on_the_guest": 9}}, "-2": {"nearest_atoms_Å": {"Zn": [1.89, 1.9, 1.91, 3.46]}, "guest_off_its_site_Å": 0.96, "largest_move_of_a_host_atom_Å": 1.73, "the_cell's_moment_μB": 0, "highest_filled_orbital": {"eV": 0.71, "percent_on_the_guest": 8}, "lowest_empty_orbital": {"eV": 3.3, "percent_on_the_guest": 4}}}}}, "structure": {"host": {"relaxed_in": "r²SCAN+rVV10", "relaxed_by": "our DFT code", "cell": {"a": 6.081}, "sites": [["Zn", "4a", 0, 0, 0], ["Te", "4c", 0.25, 0.25, 0.25]], "starting_structure": "a measured one from the Crystallography Open Database"}, "defect_in_r²SCAN+rVV10": {"supercell_vectors_Å": [[9.122, 0.0, -9.122], [0.0, 9.122, -9.122], [9.122, 9.122, 0.0]], "the_16_nearest_atoms_from_the_guest_by_charge_Å": {"0": [["Zn", -1.37, -0.98, -0.99], ["Zn", 0.99, -0.98, 1.38], ["Zn", 0.98, 1.38, -0.98], ["Zn", -2.15, 2.18, 2.15], ["Te", 2.72, -2.7, 0.24], ["Te", -0.24, -2.71, -2.72], ["Te", 2.72, 0.27, -2.72], ["Te", -3.22, -2.66, 0.25], ["Te", -0.25, -2.66, 3.22], ["Te", 2.66, 0.24, 3.21], ["Te", 2.66, 3.22, 0.23], ["Te", -3.21, 0.25, -2.66], ["Te", -0.23, 3.22, -2.66], ["Zn", 1.27, -4.29, -1.27], ["Zn", 1.28, -1.25, -4.3], ["Zn", 4.31, -1.25, -1.27]], "-1": [["Zn", -1.19, -1.17, -1.19], ["Zn", 1.2, -1.16, 1.19], ["Zn", -1.19, 1.21, 1.19], ["Zn", 1.2, 1.21, -1.19], ["Te", -2.97, -2.92, -0.01], ["Te", -0.01, -2.92, -2.97], ["Te", 0.03, -2.91, 2.98], ["Te", 2.98, -2.91, 0.02], ["Te", -2.96, 0.03, -2.96], ["Te", 2.97, 0.02, 2.97], ["Te", -2.96, 0.09, 2.98], ["Te", 2.98, 0.09, -2.96], ["Te", -2.95, 3.02, 0.06], ["Te", 0.06, 3.02, -2.95], ["Te", -0.05, 3.01, 2.96], ["Te", 2.96, 3.01, -0.05]], "-2": [["Zn", 1.48, -0.97, 0.73], ["Zn", -0.98, 1.51, 0.69], ["Zn", 0.08, 0.03, -1.93], ["Zn", 1.64, 1.66, -2.62], ["Te", -2.76, 0.26, 2.18], ["Te", 0.22, -2.75, 2.19], ["Te", -2.73, -2.68, -0.94], ["Te", 3.3, 0.3, 2.22], ["Te", 0.27, 3.32, 2.21], ["Zn", -1.27, -1.24, 3.75], ["Te", 3.23, -2.58, -0.78], ["Te", -2.62, 3.26, -0.75], ["Zn", -1.36, -4.21, 0.64], ["Zn", -4.25, -1.31, 0.64], ["Te", -2.58, 0.26, -3.72], ["Te", 0.28, -2.55, -3.76]]}}}, "notes": {"on all the methods": ["Charges from +2 to −4 were calculated, in a supercell of 54 atoms whose images lie 12.9 Å apart. There, at one mean-value k-point, away from Γ, VASP relaxed 70 defect structures with PBEsol, and then, with r²SCAN+rVV10, the best at each charge that the defect held. A relaxation stops, often at its first step in the second functional, once it is predicted to gain under 4 meV more in the first or 8 meV in the second (16 after its first step), and that gain is counted. One that runs out of steps may have up to 50 meV left. The size correction (after Kumagai and Oba) uses a static permittivity of 10.3. Of the structures in PBEsol, 28 began from random distortions, at charges of 0, −1 and −2. Where PBEsol left other forms near the best there, the lowest few were relaxed in r²SCAN+rVV10 too. Last, eight in PBEsol began from the best structure of a nearby charge. That stage, with its finds carried to nearby charges, lowered the first supercell's own state by 0.33 eV at −2, 0.50 eV at −3 and 0.70 eV at −4.", "An electron that might trap itself beside it wasn't sought.", "Only the nearest neighbours are listed, so longer bonds may be left out.", "Every value leaves out spin–orbit coupling, which in r²SCAN+rVV10 narrows the host's gap by 0.27 eV (15%).", "The host was relaxed with its symmetry kept. On a coarser k-mesh that both codes took, VASP's gap with the supercell's PAW files differs from our DFT code's in HSE06 by −0.140 eV (−6.0%), and in DD-RSH-CAM by −0.109 eV (−3.9%). The conduction-band bottom is set by our DFT code's gap, so depths below it from VASP's cells would change by as much against VASP's own.", "DD-RSH-CAM's share of exact exchange comes from the electronic permittivity in r²SCAN, and wasn't made self-consistent. Fitted to the screening in the random-phase approximation on r²SCAN's bands, its inverse range is 1.19 Å⁻¹.", "The search can still miss a lower structure. In 91 settled defects of a random sample, twelve further random starting structures at each charge that they held lowered the least energy at some Fermi level by over 0.1 eV in 11, in r²SCAN's first supercell. The median of those falls was 0.4 eV (17% of the gap), and the largest 1.9 eV. Counting unstable charges too, 27 of 424 states fell by over 0.1 eV. This record's values include no such further random structures.", "At a charge of −2, the stage with random starts replaced the search's earlier state, for a gain of under 0.5 eV. That earlier state didn't go on to any larger supercell or hybrid, where it could be the lower. ", "To scale any error here, 0.1 eV is 4.3% of this crystal's gap in HSE06. The tests and other runs of ours that the methods' notes cite mostly used earlier builds of the programs."], "on r²SCAN+rVV10": ["Aligned by the mean electrostatic potential, HSE06's valence-band top lies 0.28 eV below r²SCAN+rVV10's, and its conduction-band bottom 0.20 eV above r²SCAN+rVV10's, whose gap is 1.84 eV with the supercell's settings. Unless it is said below, a deep level stays put while those edges move, so its depth changes by that edge's shift.", "With r²SCAN+rVV10, VASP also relaxed the states that are stable or nearly so in a larger supercell, of 128 atoms whose images lie 17.2 Å apart, and corrected them likewise. That changed their energies by −0.07 eV at 0, −0.08 eV at −1 and +0.01 eV at −2. The results include those changes, while the structures and the relaxation that follows a capture are the first cell's. Any other charge takes the change of the nearest one that was repeated. Counting from the valence-band top, the first cell alone gave (0/−2) at 1.73 eV.", "At a charge of 0, it has 3 Zn at 1.96 Å, where Te had 4 Zn at 2.63 Å (of which 1 Zn is now 3.74 Å away), and lies 0.5 Å off the site. At a charge of −1, with one unpaired electron and 49% of the atoms' spin on four Zn and one O, it has 4 Zn at 2.05 to 2.08 Å, where Te had 4 Zn at 2.63 Å. At a charge of −2, it has 3 Zn at 1.92 Å, where Te had 4 Zn at 2.63 Å (of which 1 Zn is now 3.50 Å away), and lies 1.0 Å off the site, and one Zn atom has moved 1.8 Å towards the defect's site.", "At a charge of −1 the defect can capture a hole from the valence-band top, which frees 1.73 eV. The atoms then move, by 11.4 amu^½ Å in mass-weighted distance, and give 0.23 eV to phonons, so the emission peaks at 1.51 eV. Of that relaxation, 0.05 eV is the correction for the cell's size, mostly for the ions' polarisation beyond it. The motion and its forces are only those within the cell. Any error in HSE06's gap passes into these energies. So this capture's relaxation probably includes a step from one well to another, which one pair of parabolas doesn't describe, and no phonon energy, Huang–Rhys factor, barrier or width is given. In our tests of an earlier version of this method in GaN, emission peaks were 0.15 to 0.9 eV too low, or 4 to 26% of its gap.", "With the Fermi level at the valence-band top, the formation energy is 3.46 eV at a charge of +2. By these runs that charge is never stable, and in a larger cell the defect may not keep it.", "O₂ is taken as no richer than at 1000 K and 1 bar, and all else is at 0 K.", "The size correction reaches 2.9 eV in the first supercell, so the energy at a charge of −3 and −4 is less sure. The charge −1 is stable by only 0.04 eV, which is within this method's error, so it may not be stable at all.", "The chemical potentials rest on energies at 0 K in r²SCAN+rVV10, by our DFT code, of the elements, the host and any competing phases, each relaxed within its symmetry and searched for lower magnetic states in small cells. Those phases were picked from lists of known and predicted crystals by earlier calculations and learned potentials' estimates, so one may have been missed. Unmeasured cells that seem to be only the host with a little of the guest weren't counted.", "The formation energy depends only on the difference between the two chemical potentials, and other pairs may give the same."], "on HSE06": ["Our DFT code then relaxed the perfect cell and six of the defect's structures in HSE06, on the same lattice but without dispersion forces. The perfect cell's atoms hardly moved. The valence-band top is the perfect cell's highest level, moved by HSE06's step from its k-point to the true top, and the gap of 2.3 eV is HSE06's by our DFT code.", "At each structure's end our DFT code searched for a lower electronic state, with the net spin free. The atoms were held in that search, so it can miss a state that is lower only once they have moved. For the states that count it found none more than 0.03 eV lower.", "With r²SCAN+rVV10, VASP also relaxed the states that are stable or nearly so in a larger supercell, of 128 atoms whose images lie 17.2 Å apart, and corrected them likewise. That changed their energies by −0.07 eV at 0, −0.08 eV at −1 and +0.01 eV at −2. HSE06 wasn't run in that cell, and its energies at those charges are given the same changes. Any other charge takes the change of the nearest one that was repeated.", "As the Fermi level rises through the gap, the defect's charge goes from 0 to −2. (0/−2) lies 1.91 eV above the valence-band top and 0.42 eV below the conduction-band bottom. It takes more than one electron at once, but there the charge −1 lies 0.00 eV higher, so near that a negative U isn't shown. No positive state was found to be stable in the gap.", "Counting from the valence-band top, the study from r²SCAN+rVV10's energies, in the same gap, has (0/−1) at 1.73 eV; (−1/−2) at 1.81 eV.", "At a charge of 0, it has 3 Zn at 1.96 Å, where Te had 4 Zn at 2.63 Å (of which 1 Zn is now 3.74 Å away), and lies 0.5 Å off the site. At a charge of −2, it has 3 Zn at 1.92 Å, where Te had 4 Zn at 2.63 Å (of which 1 Zn is now 3.50 Å away), and lies 1.0 Å off the site, and one Zn atom has moved 1.8 Å towards the defect's site.", "The defect's own relaxation in HSE06 gained 0.01 eV at +2, 0.00 eV at 0, 0.00 eV at −1, 0.01 eV at −2, 0.02 eV at −3 and 0.02 eV at −4.", "The following capture's numbers are only for information, and aren't settled, since one of its two states isn't counted as stable. At a charge of −2 the defect can capture a hole from the valence-band top, which frees 1.90 eV. The atoms then move, by 15.1 amu^½ Å in mass-weighted distance, and give 0.89 eV to phonons, so the emission peaks at 1.02 eV. Of that relaxation, 0.07 eV is the correction for the cell's size, mostly for the ions' polarisation beyond it. The motion and its forces are only those within the cell. By the forces that set off that motion, the phonons' mean energy is 19 meV, and so the Huang–Rhys factor is 46. That makes the band 0.31 eV wide at half its height in the cold, and 0.52 eV at 300 K. The two states' parabolas cross 0.29 eV up, which is the classical barrier to capture without light. Any error in HSE06's gap passes into these energies. This capture is at the level (−1/−2), 1.90 eV above the valence-band top and 0.42 eV below the conduction-band bottom. That isn't among the levels above, since the state at a charge of −1 misses being stable by 0.00 eV where it comes nearest. In that state, with one unpaired electron and 48% of the atoms' spin on four Zn and one O, it has 4 Zn at 2.05 to 2.08 Å, where Te had 4 Zn at 2.63 Å."], "on DD-RSH-CAM": ["Our DFT code then relaxed the perfect cell and six of the defect's structures in DD-RSH-CAM, on the same lattice but without dispersion forces. The perfect cell's atoms hardly moved. The valence-band top is the perfect cell's highest level, moved by DD-RSH-CAM's step from its k-point to the true top, and the gap of 2.8 eV is DD-RSH-CAM's by our DFT code. DD-RSH-CAM's share of exact exchange falls from 100% at short range to 13% at long range, which is the inverse of the crystal's electronic permittivity, and is half way between at 0.4 Å.", "At each structure's end our DFT code searched for a lower electronic state, with the net spin free. The atoms were held in that search, so it can miss a state that is lower only once they have moved. For the states that count it found none more than 0.03 eV lower.", "With r²SCAN+rVV10, VASP also relaxed the states that are stable or nearly so in a larger supercell, of 128 atoms whose images lie 17.2 Å apart, and corrected them likewise. That changed their energies by −0.07 eV at 0, −0.08 eV at −1 and +0.01 eV at −2. DD-RSH-CAM wasn't run in that cell, and its energies at those charges are given the same changes. Any other charge takes the change of the nearest one that was repeated.", "As the Fermi level rises through the gap, the defect's charge goes from 0 to −1, then −2. (0/−1) lies 1.96 eV above the valence-band top and 0.85 eV below the conduction-band bottom. (−1/−2) lies 2.36 eV above the valence-band top and 0.45 eV below the conduction-band bottom. No positive state was found to be stable in the gap.", "Counting from the valence-band top, the study from r²SCAN+rVV10's energies, in HSE06's gap of 2.3 eV, has (0/−1) at 1.73 eV; (−1/−2) at 1.81 eV. That puts (0/−1) 0.59 eV and (−1/−2) 0.52 eV below HSE06's conduction-band bottom.", "At a charge of 0, it has 3 Zn at 1.95 Å, where Te had 4 Zn at 2.63 Å (of which 1 Zn is now 3.63 Å away), and lies 0.5 Å off the site. At a charge of −1, with one unpaired electron and 48% of the atoms' spin on four Zn and one O, it has 4 Zn at 2.04 to 2.06 Å, where Te had 4 Zn at 2.63 Å. At a charge of −2, it has 3 Zn at 1.90 Å, where Te had 4 Zn at 2.63 Å (of which 1 Zn is now 3.46 Å away), and lies 1.0 Å off the site, and one Zn atom has moved 1.7 Å towards the defect's site.", "At a charge of −4 it can rearrange, but the best such structure that was found misses being stable by 0.77 eV where it comes nearest: it has 3 Zn at 1.86 to 1.96 Å, where Te had 4 Zn at 2.63 Å (of which 1 Zn is now 3.37 Å away), and lies 1.3 Å off the site, and 2 Zn atoms have moved 1.4 to 1.6 Å towards the defect's site.", "The defect's own relaxation in DD-RSH-CAM gained 0.06 eV at +2, 0.03 eV at 0, 0.02 eV at −1, 0.06 eV at −2, 0.08 eV at −3 and 0.08 eV at −4.", "At a charge of −1 the defect can capture a hole from the valence-band top, which frees 1.96 eV. Its luminescence isn't settled, since too much of its relaxation depends on how the final state lies in the supercell. The atoms then move, by 10.9 amu^½ Å in mass-weighted distance. Any error in DD-RSH-CAM's gap passes into these energies. The two charges' structures weren't found in matching places and orientations, and copies that are alike in the crystal can differ in energy in this supercell at its one k-point. So the final state was relaxed again from its copy nearest the initial structure, and ended 0.08 eV higher."]}, "run_times": ["HSE06 single point, with a search for lower states, in our DFT code, 2 runs (54 atoms): 402 to 1,171 s each on 8 vCPUs (AMD EPYC, Intel Xeon).", "HSE06 relaxation, with a search for lower states, in our DFT code, 7 runs (54 atoms): 321 to 1,712 s each on 8 vCPUs (AMD EPYC, Intel Xeon).", "HSE06 band edges of the host in our DFT code (2 atoms): 24 s on 16 vCPUs (Intel Xeon).", "DD-RSH-CAM single point, with a search for lower states, in our DFT code, 2 runs (54 atoms): 262 to 551 s each on 8 vCPUs (AMD EPYC).", "DD-RSH-CAM relaxation, with a search for lower states, in our DFT code, 8 runs (54 atoms): 254 to 4,405 s each on 8 vCPUs (AMD EPYC, Intel Xeon).", "DD-RSH-CAM band edges of the host in our DFT code (2 atoms): 31 s on 16 vCPUs (Intel Xeon).", "HSE06 single point of a reference in our DFT code, 2 runs (2 to 3 atoms): 10 to 43 s each on 8 vCPUs (AMD EPYC).", "r²SCAN+rVV10 single point, with a search for lower states, in our DFT code, 4 runs (54 atoms): 56 to 286 s each on 8 vCPUs (AMD EPYC, Intel Xeon).", "r²SCAN+rVV10 single point of a reference in our DFT code, 2 runs (2 to 3 atoms): 9 to 19 s each on 8 vCPUs (AMD EPYC).", "G₀W₀ of the host in our DFT code (2 atoms): 8 s on 16 vCPUs (AMD EPYC).", "G₀W₀ of a doped supercell in our DFT code, 2 runs (54 atoms): 128 s each on 16 vCPUs (AMD EPYC)."]}